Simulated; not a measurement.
{"formula": "CePtBr6", "space_group": "C2/m", "property": "band gap", "method": {"name": "HSE06, without phonons or spin–orbit coupling, but for the values that name the coupling", "program": "dft", "known_error": "In our three tests on gaps that end in an empty f level, HSE06 without spin–orbit coupling lay 0 to 1.1 eV above the measured optical gap."}, "notes": ["HSE06's band edges were sought on its k-mesh, at points where the ground state's bands lie at or near their edges, and where its own levels pointed to a narrower gap. So a place that symmetry doesn't fix is usually taken from those bands, and is only rough.", "The change that spin–orbit coupling makes to the gap is from HSE06 made self-consistent with it.", "Coordinates of k are in the reciprocal axes of the conventional cell.", "The remaining notes are on the crystal's structure and ground state.", "r²SCAN leaves the 4f electron of trivalent Ce at the Fermi level, which can make an insulator a metal. A partly filled 4f shell has several states in r²SCAN, and a calculation can end in one that is up to 0.1 eV per atom above the lowest."], "caution": "The crystal's structure or ground state is in some doubt; see the notes after the results.", "structure": {"cell": {"a": 7.028, "b": 11.042, "c": 6.751, "beta": 100.52}, "sites": [["Ce", "2a", 0, 0, 0], ["Pt", "2c", 0, 0, 0.5], ["Br", "4i", 0.3587, 0, 0.225], ["Br", "8j", 0.144, 0.1619, 0.7289]], "relaxed_in": "r²SCAN+rVV10", "starting_structure": "a calculated one from the Alexandria database"}, "values": {"band_gap_eV": 1.6, "gap_type": "indirect, but nearly direct", "valence_top_at": "near k = (0.53, 0, 0.01)", "conduction_bottom_at": "zone-boundary point k = (0, 1, 0.5)", "least_direct_gap_eV": 1.62, "least_direct_gap_at": "near k = (0.53, 0, 0.01)", "band_gap_with_spin_orbit_eV": 1.45, "least_direct_gap_with_spin_orbit_eV": 1.46}, "ground_state": {"method": "r²SCAN+rVV10", "program": "dft", "energy_above_hull_meV_per_atom": 119, "band_gap_eV": 0.51, "band_gap_with_spin_orbit_eV": 0.37, "magnetic_order": "none"}, "notes_on_the_results": {"notes": ["The coupling changes the ground state's gap by at most a third, and on average narrows its direct gaps by under a third of the least one, so the bands are taken not to be inverted by it.", "The remaining notes are on the crystal's structure and ground state.", "Its Ce comes out tetravalent, with no moment, which is doubtful in a compound without N, O, F or Cl: in our tests Ce was trivalent in all 30 such compounds that had a gap and a measured structure, though most of their formulas ask for that. So the real crystal, if it exists, may have moments on Ce, and then a narrower gap or none, whatever the method's usual error."]}, "run_times": {"this_property": ["HSE06 single point with band energies, 3 runs (8 atoms): from 91 s (36 k-points, bands at 4 k-points) to 3.6 min (63 k-points, bands at 6 k-points) on 16 vCPUs (Intel Xeon), summing to 6.7 min.", "HSE06+SOC single point with band energies (8 atoms, 36 k-points, bands at 4 k-points): 11 min on 16 vCPUs (Intel Xeon).", "Together these used 4.8 vCPU-hours."]}}